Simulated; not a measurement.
{"formula": "LaTa3O9", "space_group": "C2/m", "property": "point defect", "of": {"defect": "Zr on La's site"}, "method": {"name": "HSE06 supercell at one k-point, with the atoms held where r²SCAN left them after a search in PBEsol, and corrected for its size", "program": "VASP 6.6.1, with our DFT code for the band gap and the permittivities, and pydefect 0.10.1 for the correction"}, "notes": ["Charges from +1 to −1 were calculated, in a supercell of 78 atoms whose images lie 9.7 Å apart. There, at one mean-value k-point, away from Γ, VASP relaxed twelve defect structures with PBEsol, and then, with r²SCAN, the best at each charge that the defect held. A relaxation stops, often at its first step in the second functional, once it is predicted to gain under 4 meV more in the first or 8 meV in the second, and that gain is counted. One that runs out of steps may have up to 50 meV left. The size correction (after Kumagai and Oba) uses a static permittivity of 58 to 131 by axis.", "Only the nearest neighbours are listed, so longer bonds may be left out.", "A shallow level's depth isn't the hybrid's own, since the model takes its mass and permittivity from the study in r²SCAN. In such a compound of Ta, HSE06's gap may be too wide as well as too narrow, and the levels' depths err with it.", "The remaining notes are on the crystal's structure and ground state.", "The gap in r²SCAN is typically 20 to 30% too narrow, by our tests."], "caution": "Some of these results are doubtful; see the notes after them.", "values": {"host_band_gap_eV": 3.79, "stable_charges": [1, 0], "transition_levels": [{"charges": "+1/0", "above_valence_band_eV": 3.79, "below_conduction_band_eV": 0.0, "kind": "shallow donor"}]}, "structure": {"cell": {"a": 16.651, "b": 5.541, "c": 9.689, "beta": 125.02}, "sites": [["La", "4i", 0.1681, 0, 0.0008], ["Ta", "4i", 0.0846, 0, 0.2518], ["Ta", "4i", 0.2473, 0, 0.734], ["Ta", "4i", 0.424, 0, 0.26], ["O", "2a", 0, 0, 0], ["O", "2d", 0, 0.5, 0.5], ["O", "4i", 0.1656, 0, 0.4963], ["O", "4i", 0.3248, 0, 0.0004], ["O", "8j", 0.0091, 0.2406, 0.7673], ["O", "8j", 0.165, 0.2412, 0.233], ["O", "8j", 0.1734, 0.2495, 0.7703]], "relaxed_in": "r²SCAN", "starting_structure": "a calculated one from the Materials Project"}, "ground_state": {"method": "r²SCAN", "program": "our DFT code", "energy_above_hull_meV_per_atom": 16, "magnetic_order": "none"}, "notes_on_the_results": {"notes": ["VASP then ran HSE06 on two of the defect's structures and on the perfect cell, with the atoms held. Those are the states that were stable in r²SCAN or might become so, with any other spin that lay lowest in PBEsol but that neither of the two could hold, and the hybrid hasn't tested any other charge. The valence-band top is the perfect cell's highest level, moved by r²SCAN's step from its k-point to the true top, and the gap of 3.8 eV is HSE06's by our DFT code. These values leave out spin–orbit coupling, which narrows the ground state's gap by 0.05 eV.", "As the Fermi level rises through the gap, the defect's charge goes from +1 to 0. (+1/0) is shallow: no deeper state of its electron was found, and a hydrogen-like model with a calculated band mass of 0.51 free-electron masses binds it by under 0.01 eV. No negative state was found to be stable in the gap.", "Counting from the valence-band top, the study from r²SCAN's energies, in the same gap, has (+1/0) shallow, under 0.01 eV from the conduction-band bottom by a hydrogen-like model.", "At a charge of +1, it has 8 O at 2.12 to 2.40 Å, where La had 12 O at 2.61 to 2.79 Å (of which 4 O are now 3.32 to 3.52 Å away), and lies 0.6 Å off the site.", "In HSE06 some of the charge is in a band at a charge of 0, so that state is left out.", "Where Zr has a partly filled d or f shell, its levels are less sure, since its structures and spins come from semilocal functionals, and a hybrid too can misplace such a shell. At a charge of −1 the extra electrons spread widely from each of the search's usual starting structures that settled in PBEsol, whose conduction band lies too low. So four distorted starting structures were relaxed again at a k-point where that band lies 0.39 eV higher. The lowest structure that kept those electrons localised was relaxed in r²SCAN at the usual k-point, but gave no such state there. A DX centre isn't ruled out.", "These further numbers aren't settled. A state at a charge of 0 isn't counted, since some of the charge is in a band. If it is counted, then by HSE06's own states, at +1 and 0, (+1/0) lies 0.30 eV inside the conduction band. The energy of so spread an electron depends on the cell. At its one k-point, the perfect crystal's lowest empty level lies 0.36 eV above the conduction-band bottom, and the electron gains up to 0.12 eV by exchange with itself.", "The remaining notes are on the crystal's structure and ground state.", "The crystal lies 16 meV per atom above another structure of this formula, one built by analogy with a form of PrTa₃O₉, in space group P2_1/m.", "Another structure of this formula, a measured one (COD 1540895) in space group Pnma, lies 12 meV per atom below the crystal."], "on_the_method": {"known_error": "Twenty donors' levels were 0.13 eV from measured ones on average, but the eight deeper than 0.1 eV were 0.3 off and the worst 1.2."}}, "run_times": {"this_property": ["Our DFT code, r²SCAN single point (26 atoms, 36 k-points): 16 s on 4 vCPUs (AMD EPYC).", "Our DFT code, HSE06 single point with band energies (26 atoms, 36 k-points, bands at 4 k-points): 4.8 min on 16 vCPUs (AMD EPYC).", "Our DFT code, r²SCAN single point with band energies (26 atoms, 72 k-points, bands at 4 k-points): 10 s on 16 vCPUs (AMD EPYC).", "Our DFT code, r²SCAN DFPT Γ-point phonons, permittivity and Born charges with their ground state (26 atoms, 36 k-points, further k-points of its own for the field's response): 1.9 min on 16 vCPUs (AMD EPYC).", "Our DFT code, r²SCAN DFPT Γ-point phonons with their ground state (26 atoms, 108 k-points): 2.4 min on 16 vCPUs (AMD EPYC).", "pydefect, finite-size charge corrections, 22 runs: 2 to 4 s each on 4 vCPUs (AMD EPYC), summing to 58 s.", "Its runs, timed or not, include those on the perfect crystal, and the semilocal search for the defect's structures."]}}